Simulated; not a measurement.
{"formula": "Li2Ti6O13", "space_group": "C2/m", "property": "surface energy and band edges", "of": {"face": "(2 0 -1)", "termination": "Li (out of LiO), with O at 0.42 Å, O (out of LiO) at 1.90 Å and Ti at 2.18 Å beneath it as cut"}, "method": {"name": "r²SCAN on a slab, with HSE06 for the band edges that are marked so", "program": "dft", "known_error": "In our tests on ten faces, ionisation energies were on average 0.4 eV off in HSE06 and 0.8 in r²SCAN, and up to 1.1 and 1.7 too low (MgO), and seven faces' affinities 0.3 and 0.4 eV off on average, and up to 0.9 and 1.2; the surface energy is untested."}, "notes": ["The cut isn't flat, but goes round some atoms.", "The slab is bare and stoichiometric. A learned potential (PET-OMat) chose its cut and starting positions, from which r²SCAN relaxed it, with its middle held. A reconstruction may have been missed.", "The remaining notes are on the crystal's structure and ground state.", "In a wide-gap oxide of Ti, V, Nb, Ta, Mo or W, the gap in r²SCAN is typically 0 to 15% below the measured edge of absorption, by our tests."], "caution": "Some of these results are doubtful; see the notes after them.", "structure": {"cell": {"a": 15.377, "b": 3.743, "c": 9.163, "beta": 99.5}, "sites": [["Li", "4i", 0.049, 0, 0.7527], ["Ti", "4i", 0.115, 0, 0.0939], ["Ti", "4i", 0.167, 0, 0.4354], ["Ti", "4i", 0.2295, 0, 0.7711], ["O", "2a", 0, 0, 0], ["O", "4i", 0.0736, 0, 0.2879], ["O", "4i", 0.1292, 0, 0.6129], ["O", "4i", 0.1584, 0, 0.9049], ["O", "4i", 0.2389, 0, 0.2432], ["O", "4i", 0.2958, 0, 0.5725], ["O", "4i", 0.3531, 0, 0.8878]], "relaxed_in": "r²SCAN", "starting_structure": "a measured one from the Crystallography Open Database", "slab": {"atoms": 126, "thickness_A": 19.0, "surface_cell": {"a": 7.49, "b": 11.11, "gamma": 80.3}}}, "values": {"surface_energy_J_per_m2": 0.69, "ionisation_energy_eV": 6.19, "electron_affinity_eV": 2.76, "ionisation_energy_hse06_eV": 6.98, "electron_affinity_hse06_eV": 2.35, "gap_at_face_eV": 3.43, "tensile_surface_stress_averaged_over_directions_N_per_m": 0.8, "outer_atoms_move_out_from_slab_middle_A": {"Li": 0.04}}, "ground_state": {"method": "r²SCAN", "program": "dft", "energy_above_hull_meV_per_atom": 27, "magnetic_order": "none"}, "notes_on_the_results": {"notes": ["Relaxing forms new Li–O bonds of 1.91 Å in place of severed ones.", "It moves Li atoms by up to 2.8 Å, so the values are of a face that has rearranged, and may no longer end as it was cut.", "The cut breaks 4.9 Li–O (1.86 Å) and 4.9 Ti–O (1.96 Å) bonds per nm², besides 4.9 Li–O (2.50 Å) contacts, for the two new faces together."]}, "run_times": {"this_property": ["The learned potential PET-OMat, first guess at the structure, which DFT may not use (21 atoms): 11 s on 4 vCPUs (Intel Xeon).", "The learned potential PET-OMat, screening and relaxations of candidate slabs, 3 runs (at most 128 atoms): from 88 s (1 face) to 11 min (16 faces) on 16 vCPUs, summing to 18 min.", "r²SCAN relaxation in a fixed cell, 6 runs (cell with vacuum): from 22 s (63 atoms, 6 k-points, 6 steps) to 3.5 min (105 atoms, 6 k-points, 9 steps) on 16 vCPUs, summing to 9.3 min.", "r²SCAN single point, 11 runs: from 9 s (21 atoms, 78 k-points) to 2.6 min (126 atoms, 6 k-points, cell with vacuum) on 16 vCPUs, summing to 7.6 min.", "r²SCAN single point (21 atoms, 63 k-points): 23 s on 4 vCPUs (Intel Xeon).", "r²SCAN single point with band energies, 3 runs (cell with vacuum): from 3.2 min (105 atoms, 9 k-points, bands at 17 k-points) to 4.7 min (189 atoms, 6 k-points, bands at 14 k-points) on 16 vCPUs (Intel Xeon), summing to 12 min.", "r²SCAN single point with band energies, 2 runs (21 atoms, bands at 1 k-point): 14 s (25 k-points) and 17 s (36 k-points) on 4 vCPUs (Intel Xeon).", "HSE06 single point with band energies (21 atoms, 25 k-points, bands at 5 k-points): 15 s on 16 vCPUs (AMD EPYC).", "HSE06 single point, 3 runs (cell with vacuum): from 51 s (63 atoms, 4 k-points) to 7.3 min (126 atoms, 2 k-points) on 16 vCPUs, summing to 9.9 min.", "Together these used 15 vCPU-hours.", "These runs were for 3 cuts of its faces together."]}}